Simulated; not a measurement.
{"series": "Capture at the (0/-1) level of Mg_Hf in Hf₀.₅Zr₀.₅O₂ in hafnia's polar orthorhombic form, with Hf and Zr in alternate (001) planes, alone and with a neighbouring defect", "what_changes": "the neighbour", "about": "These values are gathered from the members' own records, and the series may have further members that aren't given here. A pair of members is compared in the methods that have both. The methods disagree on it if two put it in opposite orders, each by more than any stated margin, and it's otherwise too close to tell if one is within that margin. Signs are counted likewise. A percentage is null where the mean size is within the margin. Agreement between methods doesn't show that they're right.", "quantities": [{"quantity": "the level above the valence band, in eV", "methods_and_checks": ["DFT, in supercells of 120 to 224 sites, with the screened hybrid HSE06, r²SCAN with 1/ε∞ of exact exchange (DD-r²SCAN), the middle-range hybrid HISS and plain r²SCAN. Each has its own band edges and its own curves, along the line between the two charges' minima. A small v is a vacancy. HSE06's levels passed their lab check, missing 55 measured ones, mostly in Si, Ge and GaN, by 0.13 eV on average (10% of the gap), while HISS's and r²SCAN's failed it. HSE06's differences within a host missed by 0.14 eV, nearly their own mean size, its only three in oxides were about 0.4 eV too shallow, and no gate oxide or silicon nitride was checked."], "members": [{"member": "Mg_Hf", "note": "-1 is never the stable charge. Its own record has further notes. Its 0 is a form that was reached from a neighbouring charge, 0.73 eV (13% of the gap) under the search's, and other members may have such a form uncounted.", "HSE06": 1.75, "HISS": 2.24, "r²SCAN": 0.71}, {"member": "Mg_Hf–v_O", "HSE06": 4.44, "DD-r²SCAN": 4.78, "HISS": 5.1, "r²SCAN": 3.61}, {"member": "C_O–Mg_Hf", "HSE06": 3.61, "DD-r²SCAN": 4.04, "HISS": 4.31, "r²SCAN": 2.83}, {"member": "Mg_Hf–N_O", "HSE06": 2.5, "DD-r²SCAN": 2.9, "HISS": 3.16, "r²SCAN": 1.7}, {"member": "F_O–Mg_Hf", "note": "Its own record has further notes.", "HSE06": 0.76, "DD-r²SCAN": 1.18, "HISS": 1.32, "r²SCAN": 0.09}, {"member": "Mg_Hf–Sc_Hf", "note": "Its own record has further notes. The search for starts, in HSE06 or r²SCAN, met a state well under its own lowest Mg_Hf–Sc_Hf(0), at this charge or another, in which the host had rearranged further or another defect had formed. That state wasn't taken as a start.", "HSE06": 0.93, "DD-r²SCAN": 1.24, "HISS": 1.4}, {"member": "Mg_Hf–Ti_Hf", "note": "-1 is never the stable charge. Its own record has further notes. Its 0 is a form that was reached from a neighbouring charge, 0.55 eV (10% of the gap) under the search's, and other members may have such a form uncounted."}, {"member": "Ga_Hf–Mg_Hf", "note": "0 is never the stable charge.", "HSE06": 0.86, "DD-r²SCAN": 1.22}, {"member": "Mg_Hf–Y_Hf", "note": "Its own record has further notes. The search for starts, in HSE06 or r²SCAN, met a state well under its own lowest Mg_Hf–Y_Hf(0), at this charge or another, in which the host had rearranged further or another defect had formed. That state wasn't taken as a start.", "HSE06": 0.92, "DD-r²SCAN": 1.28, "HISS": 1.37, "r²SCAN": 0.25}, {"member": "La_Hf–Mg_Hf", "note": "Its own record has further notes. The search for starts, in HSE06 or r²SCAN, met a state well under its own lowest La_Hf–Mg_Hf(0), at this charge or another, in which the host had rearranged further or another defect had formed. That state wasn't taken as a start.", "HSE06": 0.93}, {"member": "Mg_Hf–Ta_Hf", "note": "0 is never the stable charge.", "HSE06": 0.95, "DD-r²SCAN": 1.39, "HISS": 1.54, "r²SCAN": 0.25}, {"member": "Mg_Hf–W_Hf", "note": "Its own record has further notes.", "HSE06": 3.49, "DD-r²SCAN": 3.77, "HISS": 3.86, "r²SCAN": 2.86}]}, {"quantity": "the mean of the two charges' relaxation energies, in eV"}, {"quantity": "the classical barrier to capturing an electron, in eV, where the level is in the gap and the curves give one under 2.5", "methods_and_checks": ["DFT, in supercells of 120 to 224 sites, with the screened hybrid HSE06, r²SCAN with 1/ε∞ of exact exchange (DD-r²SCAN), the middle-range hybrid HISS and plain r²SCAN. Each has its own band edges and its own curves, along the line between the two charges' minima. A small v is a vacancy. These missed their lab check: half of 16 in HSE06 were 0.12 to 2.3 eV where the measured activation energy is under 0.09, so a high one doesn't show that the real capture is slow."], "members": [{"member": "Mg_Hf", "note": "-1 is never the stable charge. Its own record has further notes. Its 0 is a form that was reached from a neighbouring charge, 0.73 eV (13% of the gap) under the search's, and other members may have such a form uncounted. HSE06's, DD-r²SCAN's, HISS's and r²SCAN's rest on an extended curve.", "HSE06": 0.02, "DD-r²SCAN": 0.0, "HISS": 0.04}, {"member": "Mg_Hf–v_O", "note": "HSE06's, DD-r²SCAN's and HISS's rest on an extended curve.", "HSE06": 0.0, "DD-r²SCAN": 0.05, "r²SCAN": 0.0}, {"member": "C_O–Mg_Hf"}, {"member": "Mg_Hf–N_O"}, {"member": "F_O–Mg_Hf", "note": "Its own record has further notes."}, {"member": "Mg_Hf–Sc_Hf", "note": "Its own record has further notes."}, {"member": "Mg_Hf–Ti_Hf", "note": "-1 is never the stable charge. Its own record has further notes. Its 0 is a form that was reached from a neighbouring charge, 0.55 eV (10% of the gap) under the search's, and other members may have such a form uncounted. HSE06's and HISS's rest on an extended curve. In r²SCAN the carrier moves to other atoms on the way to the conduction band, and the curves follow it.", "HSE06": 0.0}, {"member": "Ga_Hf–Mg_Hf", "note": "0 is never the stable charge. DD-r²SCAN's rests on an extended curve."}, {"member": "Mg_Hf–Y_Hf", "note": "Its own record has further notes."}, {"member": "La_Hf–Mg_Hf", "note": "Its own record has further notes."}, {"member": "Mg_Hf–Ta_Hf", "note": "0 is never the stable charge."}, {"member": "Mg_Hf–W_Hf", "note": "Its own record has further notes. HSE06's, DD-r²SCAN's and HISS's rest on an extended curve."}]}, {"quantity": "the classical barrier to capturing a hole, in eV, where the level is in the gap and the curves give one under 2.5", "methods_and_checks": ["DFT, in supercells of 120 to 224 sites, with the screened hybrid HSE06, r²SCAN with 1/ε∞ of exact exchange (DD-r²SCAN), the middle-range hybrid HISS and plain r²SCAN. Each has its own band edges and its own curves, along the line between the two charges' minima. A small v is a vacancy. These missed their lab check: half of 16 in HSE06 were 0.12 to 2.3 eV where the measured activation energy is under 0.09, so a high one doesn't show that the real capture is slow."], "members": [{"member": "Mg_Hf", "note": "-1 is never the stable charge. Its own record has further notes. Its 0 is a form that was reached from a neighbouring charge, 0.73 eV (13% of the gap) under the search's, and other members may have such a form uncounted."}, {"member": "Mg_Hf–v_O", "note": "HSE06's is over 2.5."}, {"member": "C_O–Mg_Hf"}, {"member": "Mg_Hf–N_O", "note": "HSE06's, DD-r²SCAN's and r²SCAN's rest on an extended curve.", "r²SCAN": 0.05}, {"member": "F_O–Mg_Hf", "note": "Its own record has further notes. HSE06's, DD-r²SCAN's and r²SCAN's rest on an extended curve.", "HSE06": 0.04, "DD-r²SCAN": 0.0, "HISS": 0.0}, {"member": "Mg_Hf–Sc_Hf", "note": "Its own record has further notes. HSE06's, DD-r²SCAN's and r²SCAN's rest on an extended curve.", "HSE06": 0.03, "DD-r²SCAN": 0.0, "HISS": 0.0}, {"member": "Mg_Hf–Ti_Hf", "note": "-1 is never the stable charge. Its own record has further notes. Its 0 is a form that was reached from a neighbouring charge, 0.55 eV (10% of the gap) under the search's, and other members may have such a form uncounted."}, {"member": "Ga_Hf–Mg_Hf", "note": "0 is never the stable charge. HSE06's, DD-r²SCAN's, HISS's and r²SCAN's rest on an extended curve.", "HSE06": 0.05, "DD-r²SCAN": 0.0, "HISS": 0.04}, {"member": "Mg_Hf–Y_Hf", "note": "Its own record has further notes. HSE06's, DD-r²SCAN's, HISS's and r²SCAN's rest on an extended curve.", "HSE06": 0.04, "HISS": 0.03}, {"member": "La_Hf–Mg_Hf", "note": "Its own record has further notes. HSE06's, DD-r²SCAN's, HISS's and r²SCAN's rest on an extended curve.", "HSE06": 0.06}, {"member": "Mg_Hf–Ta_Hf", "note": "0 is never the stable charge. HSE06's, DD-r²SCAN's and r²SCAN's rest on an extended curve.", "HSE06": 0.02, "DD-r²SCAN": 0.0, "HISS": 0.0}, {"member": "Mg_Hf–W_Hf", "note": "Its own record has further notes."}]}]}